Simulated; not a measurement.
{"property": "adsorption energy", "adsorbate": "SiCl2", "adsorbate_name": "silicon dichloride", "adsorbate_formula": "Cl2Si", "surface": "bare Ru(0001)", "series": ["Adsorption of SiCl2 on the close-packed faces of bare metals, changing the metal", "Adsorption of SiCl2 on the metals, nitrides and oxides that meet in selective deposition, changing the surface", "Adsorption of SiCl2 on Ru(0001), changing how the surface is ended"], "definition": "The energy of the slab with one adsorbate, less those of the relaxed clean slab and the free adsorbate, so that a negative one means binding. It has no zero-point, thermal or spin–orbit term.", "method": "Plane-wave PAW DFT, with a dipole correction and Gaussian smearing of 0.2 eV, extrapolated to none. r²SCAN+rVV10 relaxed the slabs at a cutoff of 570 eV with a shifted 2×2 mesh, and their energies are single points with a shifted 3×3 mesh. rev-vdW-DF2 and vdW-DF2 each relaxed the lowest structure and its references again, with no search of its own (so a looser form may be lower in it) and with the slab scaled to its own lattice, at 510 eV (570 for vdW-DF2). The free adsorbate is in a box, at Γ with 0.01 eV of smearing. The DFT code's cutoffs are the middle of a smooth edge, and its single points have its search for lower electronic states. The slab's runs have no spin.", "slab": "The slab was cut from the bulk crystal, with 4 atomic layers. The lowest 2 are held at the bulk's places. Its cell has 64 Ru, and one adsorbate on one side, which is 0.99 per nm².", "search": "The learned potential PET-MAD with D3 and another learned potential proposed poses from 208 starts and 24 further moves. DFT took a few steps in 12 trials, and went on to relax 4. The search was for the whole molecule, and didn't look for its reactions, whose products may lie much lower. Starts were put in contact, so a barrier may lie between the gas and a structure here.", "known_errors": "Against 21 measured energies of atoms, CH₃, CO and NO on late transition metals, most at a higher coverage than ours, r²SCAN+rVV10 failed our check. It missed them by 0.55 eV on average (23% of their mean), always binding too strongly, and changes between like cases by 0.14 eV (38%). The other methods' errors in the energies were 20% in rev-vdW-DF2, 8% in vdW-DF2 and 8% in RPBE. For CO and NO alone r²SCAN+rVV10's error was 51%, and it put CO on another site on 4 of 5 metals where it is measured on top. None of those adsorbates had Cl or Si. Against the RPA on its own structures, on Cu, Ru, Mo and TiN, r²SCAN+rVV10 bound molecules more strongly by 0.42 eV on average (44%, in 38 cases), and atoms and radicals by 0.45 eV (12%, in 17). rev-vdW-DF2 did so by 21% and 13%. In 70 random cases, two searches that were at least as thorough as this one differed by over 0.05 eV in five (by up to 1.2 eV, or about 50%), and in a sixth only one of them found a minimum with the molecule whole. So a lower structure is missed in a few per cent or more. In 25 cases, 1.3 to 2 times the area moved the energy by 0.02 eV on average (1%), and 0.19 at most. On ten metallic faces two more held layers moved CO's and O's energies by 0.06 eV on average (2%), and by 0.13 at most.", "adsorption_energy_eV": {"r²SCAN+rVV10": -3.87, "rev-vdW-DF2": -3.36, "vdW-DF2": -2.36}, "agreement": "The 3 functionals agree on the sign. They span 1.51 eV, or 39% of r²SCAN+rVV10's value.", "lower_product_from_another_start": {"about": "So in r²SCAN+rVV10 the whole adsorbate is at best metastable. The barrier to this wasn't calculated and may be high, and other products may lie lower.", "binding": "It is split into ClSi (bonded to the surface's Ru) and Cl (bonded to the surface's Ru). Within the adsorbate 1 Si–Cl bond opened.", "energy_from_the_same_zero_eV": {"r²SCAN+rVV10": -4.71, "rev-vdW-DF2": -4.15, "vdW-DF2": -3.0}}, "in_r²SCAN+rVV10": {"geometry": {"about": "A bond here is a distance within 0.4 Å of the sum of two covalent radii, or 0.3 Å with H.", "binding": "Its Si is bonded to 3 Ru of the surface; 1 of its Cl is bonded to 1 Ru of the surface.", "bonds_to_the_surface": {"adsorbate Si (which had bonds to 2 Cl) to surface Ru": {"ang": [2.34, 2.34, 2.83], "bond_index_ICOBI": [0.64, 0.64, 0.14]}, "adsorbate Cl (which had bonds to 1 Si) to surface Ru": {"ang": [2.5], "bond_index_ICOBI": [0.27]}}, "height_of_its_lowest_Si_over_the_outermost_Ru_ang": 1.88, "its_most_changed_bonds_free_and_adsorbed_ang": {"Si–Cl": [[2.079, 2.215], [2.08, 2.057]]}, "angles_free_and_adsorbed_deg": {"at its bonded Si": [[101.5], [100.3]]}, "largest_move_in_the_slab_but_for_H_ang": {"Ru": 0.08}, "shortest_distance_to_its_periodic_images_ang": 8.34}, "parts_of_the_energy_eV": {"straining_the_slab": 0.12, "straining_the_adsorbate": 0.11, "joining_the_two_in_those_shapes": -4.1}, "rVV10's_term_within_the_whole_eV": -0.42, "bader_charges_e": {"net_on_the_adsorbate's_atoms": 0.14, "at_its_closest_bonds_before_and_after": {"adsorbate Cl (which had bonds to 1 Si)": [-0.76, -0.67], "adsorbate Si (which had bonds to 2 Cl)": [1.51, 1.58], "surface Ru": [-0.06, -0.27]}}, "dipole_of_the_free_adsorbate_debye": 0.78, "work_function_clean_and_covered_eV": [5.15, 5.29], "d_band_centre_of_the_clean_site_from_the_fermi_level_eV": {"Ru": -1.59}, "vibrations": {"about": "Harmonic and unscaled. The slab is fixed but for atoms bonded to the adsorbate (unless 6.5 or more times as heavy as their partner), so some modes are partly the slab's. The zero-point change is with all of it fixed. The adsorbed list has only modes with over 12% of their kinetic energy on the adsorbate. Modes against the surface are rough, and those under 100 cm⁻¹ aren't listed.", "free_per_cm": [509, 504, 197], "adsorbed_per_cm": [573, 361, 276, 273, 218, 174, 171, 161, 135, 108], "change_of_zero_point_energy_on_adsorption_eV": 0.04}, "other_relaxed_structures": [{"binding": "Its Si is bonded to 3 Ru of the surface; 1 of its Cl is bonded to 1 Ru of the surface.", "closest_bonds": ["adsorbate Si (which had bonds to 2 Cl) to surface Ru, 2.34 Å", "adsorbate Si (which had bonds to 2 Cl) to surface Ru, 2.34 Å"], "energy_from_the_same_zero_eV": -3.81}], "structure": {"about": "In Å, from the slab's nearest atom, with z along the outward normal.", "cell_ang": [[10.788, 0.0, 0.0], [-5.394, 9.343, 0.0], [0.0, 0.0, 27.0]], "adsorbate": ["Si -0.92 1.10 1.85", "Cl -2.75 0.05 2.52", "Cl -0.08 1.57 3.67"], "nearest_atoms_of_the_slab": ["Ru 0.00 0.00 0.00", "Ru -1.41 2.45 0.00", "Ru -2.78 0.03 0.02", "Ru 1.31 2.39 -0.03", "Ru -4.11 2.40 -0.04", "Ru -5.47 0.05 -0.04", "Ru -4.11 -2.32 -0.04", "Ru -1.39 -2.32 -0.04", "Ru -1.39 0.82 -2.08", "Ru 2.64 0.04 -0.04"]}}, "as_the_other_functionals_relaxed_it": {"rev-vdW-DF2": {"lattice_longer_by_percent": 0.5, "bond_from_its_Si_to_Ru_ang": 2.35}, "vdW-DF2": {"lattice_longer_by_percent": 3.6, "binding": "Its Si is bonded to 2 Ru of the surface; 1 of its Cl is bonded to 1 Ru of the surface.", "bond_from_its_Si_to_Ru_ang": 2.4}}, "orbital_levels_from_the_vacuum_eV": {"about": "An empty level within 1.2 eV of the vacuum is left out.", "r²SCAN+rVV10": {"free_adsorbate": {"highest_filled": -6.88, "lowest_empty": -3.58}}}, "runs_below": "They are those on the slab with its adsorbate, and any that ran out of memory. The references' had like inputs, and are left out with their warnings. The first steps were stopped after six on purpose, which the DFT code can call a failure.", "run_times": ["relaxations with a learned potential, and not DFT (67 atoms): 16 s on one shared H100.", "search for poses with the learned potential PET-MAD-S 1.6.0 and D3 (67 atoms): 385 s on 16 vCPUs (Intel Xeon).", "r²SCAN+rVV10 first steps from several poses in the DFT code, 4 runs (67 atoms): 264 to 574 s each on 8 vCPUs (AMD EPYC).", "r²SCAN+rVV10 relaxation, 2 runs (67 atoms): 127 to 174 s each on 8 vCPUs (AMD EPYC).", "r²SCAN+rVV10 forces at displaced structures, for vibrations, in the DFT code (67 atoms): 2,689 s on 8 vCPUs (AMD EPYC).", "r²SCAN+rVV10 single point, 3 runs (67 atoms): 266 to 468 s each on 8 vCPUs (AMD EPYC).", "rev-vdW-DF2 relaxation, 2 runs (67 atoms): 97 to 104 s each on 8 vCPUs (AMD EPYC).", "rev-vdW-DF2 single point, 2 runs (67 atoms): 63 to 76 s each on 8 vCPUs (AMD EPYC).", "vdW-DF2 relaxation, 2 runs (67 atoms): 105 to 112 s each on 8 vCPUs (AMD EPYC).", "vdW-DF2 single point, 2 runs (67 atoms): 69 to 90 s each on 8 vCPUs (AMD EPYC)."]}